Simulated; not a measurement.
{"formula": "Ba6RhIr", "space_group": "C2/m", "property": "Mössbauer parameters", "of": {"nucleus": "193Ir"}, "method": {"name": "r²SCAN+rVV10", "program": "our DFT code", "known_error": "In our tests its isomer shifts missed 7 measured ones by 0.12 mm/s on average, of a range of 2.5, but none was in an alloy."}, "notes": ["The parameters are for atoms at rest. They are calculated with harder PAW data than usual. Velocities are for the γ ray of 73 keV. The splitting has the sign of eQVzz, for the ground level's tabulated quadrupole moment Q of +751 mb (Stone, IAEA, INDC(NDS)-0833, 2021).", "The isomer shift is against Ir metal, from the density at the nucleus by a straight line that is fitted to the measured shifts of 7 sites. So few sites make the known error itself unsure, and five of them are complex ions, which we calculated in salts of our own choice. We have compared this nucleus's splitting with measurement in only one oxide, where they agreed.", "Spin–orbit coupling is left out, which can move the gradients at and beside Ir. In our tests it moved some heavy elements' by next to nothing, and Bi's in Bi₂Se₃ by over half.", "In our repeats, our DFT code's and VASP's largest splittings of this nucleus differed by over a quarter in 8 of 34 crystals."], "values": {"sites": {"Ir": {"isomer_shift_mm_per_s": 3.07}}}, "structure": {"cell": {"a": 7.631, "b": 13.485, "c": 7.634, "beta": 107.62}, "sites": [["Ba", "4i", 0.2498, 0, 0.7483], ["Ba", "8j", 0.2481, 0.349, 0.749], ["Rh", "2a", 0, 0, 0], ["Ir", "2d", 0, 0.5, 0.5]], "relaxed_in": "r²SCAN+rVV10", "starting_structure": "a calculated one from the Alexandria database"}, "ground_state": {"method": "r²SCAN+rVV10", "program": "our DFT code", "energy_above_hull_meV_per_atom": 30, "magnetic_order": "none"}, "notes_on_the_results": {"notes": ["By Löwdin's projections, Ir's d orbitals hold 8.33 electrons, and dxy + dx²−y² − (dxz + dyz)/2 − dz² is +0.01, with z along the axis of Vzz. These counts move charge from anions to cations, so they compare only between sites with like neighbours, and to about 0.03 electron. A positive imbalance makes Vzz more positive, but uneven p orbitals, which aren't counted, often outweigh it."]}, "run_times": {"this_property": ["Our DFT code, r²SCAN+rVV10 single point with electric field gradients, 2 runs (8 atoms, 800 eV cutoff): 1.9 min (525 k-points) and 2.3 min (1,080 k-points) on 16 vCPUs (AMD EPYC).", "Our DFT code, r²SCAN+rVV10 single point (8 atoms, 294 k-points): 22 s on 16 vCPUs (AMD EPYC).", "Together these used 72 vCPU-minutes."]}}